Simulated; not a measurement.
{"formula": "Ca2Ir12Si7", "space_group": "P-6", "property": "optical response and colour of a metal", "method": {"name": "r²SCAN", "program": "dft", "known_error": "In our tests on 21 metals, its reflectance near 633 nm missed the measured one by 4 percentage points in the median, but by 19 to 28 in copper, TiN and AuAl₂, and in an earlier test by 38 in VN."}, "notes": ["The spectrum is that of independent particles, without local fields or spin–orbit coupling. The free electrons' damping isn't calculated, but taken as 0.1 eV. The transitions between bands are smeared by 0.1 eV, and their lifetimes, which would smooth peaks and dips, are left out.", "A reflectance is a flat surface's at normal incidence, and the colour is that of its mirror reflection in daylight. They and ε are means over polarisations. The film is free-standing and has that mean ε, and the sunlight is AM1.5G. The sphere is far smaller than the wavelength, and a value for a range is a mean over photon energy.", "The lowest plasmon is taken as the first energy at which ε₁ rises through zero with an ε₂ under 2, or under 5 if that zero is sharp. The strongest peak of energy loss can lie far higher. Over 8 eV ε₁ often grazes zero, so the plasmon can be many eV wide, and another zero could have counted. Its energy hasn't been tested against measurement."], "structure": {"cell": {"a": 9.624, "c": 3.9}, "sites": [["Ca", "1a", 0, 0, 0], ["Ca", "1d", "1/3", "2/3", 0.5], ["Ir", "3j", 0.1019, 0.395, 0], ["Ir", "3j", 0.3936, 0.2175, 0], ["Ir", "3k", 0.054, 0.7733, 0.5], ["Ir", "3k", 0.5378, 0.1078, 0.5], ["Si", "1e", "2/3", "1/3", 0], ["Si", "3j", 0.0788, 0.6276, 0], ["Si", "3k", 0.263, 0.0445, 0.5]], "relaxed_in": "r²SCAN", "starting_structure": "a calculated one from the Alexandria database"}, "values": {"unscreened_plasma_energy_of_free_electrons_eV": 1.57, "least_unscreened_plasma_energy_over_polarisations_eV": 1.06, "polarisation_of_plasmon_and_onset": "along c", "lowest_plasmon_eV": 21.74, "interband_onset_eV": null, "reflectance_percent": {"450 nm": 48, "550 nm": 51, "633 nm": 51, "650 nm": 52}, "permittivity_at_633_nm": {"ε1": 3.8, "ε2": 21}, "interband_ε2": {"0.5 eV": 60, "0.75 eV": 40, "1 eV": 27, "1.25 eV": 33, "1.5 eV": 34, "2 eV": 20, "3 eV": 16, "5 eV": 8.4}, "colour_CIELAB": {"L*": 77, "a*": -1, "b*": 2, "C*": 2}, "sunlight_absorbed_by_an_opaque_piece_percent": 45, "daylight_through_a_10_nm_film_percent": 22, "width_of_hyperbolic_range_eV": 0.0, "absorption_of_a_small_sphere_in_water_um2_per_um3": {"400 to 700 nm": 13, "700 to 1350 nm": 3.9}, "mean_interband_ε2_from_800_to_2500_nm": 37}, "ground_state": {"method": "r²SCAN", "program": "dft", "energy_above_hull_meV_per_atom": 0, "magnetic_order": "none"}, "notes_on_the_results": {"notes": ["The free electrons' plasma energy is 1.57 eV (1.1 across c and 2.3 along c). The plasmon is given for light polarised along c, where the crystal conducts best. That polarisation's ε₁ first rises through zero at 0.24 eV, but with an ε₂ of 106 that is too damped to count as a plasmon. The lowest zero that is sharp, or has little loss, is the plasmon at 21.74 eV.", "For light polarised along c, the ε₂ of the transitions between bands is already over 1 at 0.3 eV, the lowest energy that is looked at, so no onset is given. A clear window, in which it stays under 1 just above the plasmon, is looked for only where the plasmon lies under 5 eV.", "At 633 nm, depending on the polarisation, it reflects 53% across c and 48% along c, a contrast of 4 points by the unrounded values.", "The absorption of a small sphere of it in water has no strong, clear peak between 0.5 and 5 eV, but rises to 47 μm² per μm³ by 5 eV. The sphere's plasmon needs ε₁ near −3.5 and a small ε₂.", "From 3.17 eV to 4.00 eV, ε₁ is negative for one polarisation and positive for another, and that is the widest of several such stretches. But to count as hyperbolic it has to be larger in size than ε₂ in both, and no such range is 0.05 eV wide. Within that stretch it comes nearest at 3.41 eV, where ε is −1.9 + 13i across c and 1.7 + 12i along c."]}, "run_times": {"this_property": ["r²SCAN single point with independent-particle optics (21 atoms, 275 k-points, 292 bands, k·p interpolation between the k-points): 76 s on 16 vCPUs (AMD EPYC)."]}}